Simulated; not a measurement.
{"formula": "Cu2InSnS4", "space_group": "I-42m", "property": "electric field gradients and quadrupole couplings", "method": {"name": "r²SCAN", "program": "dft", "known_error": "In our tests on 74 crystals, 83 quadrupole couplings of various elements lay typically 10% from the measured ones, and within 25% four times in five, though small ones can be far off."}, "notes": ["The gradients are for atoms at rest. Vzz is the tensor's principal value of largest size. A coupling is the size of eQVzz/h, for the isotope's tabulated quadrupole moment Q (Stone, IAEA, INDC(NDS)-0833, 2021).", "Spin–orbit coupling is left out, which can move the gradients at and beside In and Sn. In our tests it moved some heavy elements' by next to nothing, and Bi's in Bi₂Se₃ by over half."], "caution": "Some of these results are doubtful; see the notes after them.", "structure": {"cell": {"a": 5.685, "c": 10.924}, "sites": [["Cu", "4d", 0, 0.5, 0.25], ["In", "2a", 0, 0, 0], ["Sn", "2b", 0, 0, 0.5], ["S", "8i", 0.2402, 0.2402, 0.1439]], "relaxed_in": "r²SCAN", "starting_structure": "a calculated one from the Alexandria database"}, "values": {"sites": {"Cu": {"Vzz_1e21_V_per_m2": -0.48, "asymmetry": 0.0, "Vzz_axis": "along c", "isotope": "63Cu", "quadrupole_coupling_size_MHz": 2.56, "highest_NQR_line_MHz": 1.28}, "In": {"Vzz_1e21_V_per_m2": -2.95, "asymmetry": 0.0, "isotope": "115In", "quadrupole_coupling_size_MHz": 55.1, "highest_NQR_line_MHz": 9.19}, "Sn": {"Vzz_1e21_V_per_m2": 1.68, "asymmetry": 0.0}, "S": {"Vzz_1e21_V_per_m2": -5.55, "asymmetry": 0.68, "isotope": "33S", "quadrupole_coupling_size_MHz": 9.31, "highest_NQR_line_MHz": 5.0}}}, "ground_state": {"method": "r²SCAN", "program": "dft", "energy_above_hull_meV_per_atom": 94, "magnetic_order": "none"}, "notes_on_the_results": {"notes": ["By Löwdin's projections, Cu's d orbitals hold 9.78 electrons, and dxy + dx²−y² − (dxz + dyz)/2 − dz² is −0.05, with z along the axis of Vzz. These counts move charge from anions to cations, so they compare only between sites with like neighbours, and to about 0.03 electron. A positive imbalance makes Vzz more positive, but uneven p orbitals, which aren't counted, often outweigh it.", "At In, Sn and S, a coarser mesh of k-points may change the gradient by up to a quarter, or by 0.04 × 10²¹ V/m² where it is small."]}, "run_times": {"this_property": ["r²SCAN single point with electric field gradients (8 atoms, 2,304 k-points): 19 s on 16 vCPUs (AMD EPYC).", "r²SCAN single point with electric field gradients (8 atoms, 1,024 k-points): 45 s on 4 vCPUs (Intel Xeon).", "r²SCAN single point (8 atoms, 600 k-points): 44 s on 4 vCPUs (Intel Xeon).", "Together these used 11 vCPU-minutes."]}}